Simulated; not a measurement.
{"property": "binding of a point defect to a dislocation", "host": "GaN", "host_structure": "wurtzite", "dislocation": "threading edge (a-type) dislocation", "burgers_vector": "1/3⟨11-20⟩, 3.18 Å long", "line": "[0001]", "glide_plane": "{1-100}", "form": "5/7 ring (rings as seen along the line)", "defect": "Se in place of N", "series": ["Substitutes for N, and its vacancy, at the threading edge (a-type) dislocation (5/7 ring) in GaN, by defect", "Se in place of N at the dislocations of GaN, by dislocation"], "definition": "The defect's energy in the perfect crystal less that at its best place found at the core, each over the same cell without it, so that a positive value means attraction. The defect is defined by the atoms added and removed, and may take any shape. The main value has the Fermi level 51% of the way up each method's own gap, which is about as near to the middle as the clean cores stay neutral in HSE06, and on each side the charge that HSE06 makes stable there, among those found. The cores' own bands keep their filling.", "cell": "A periodic cell of 680 atoms, 10.4 Å long along the line, has two straight dislocations of opposite sign. Each lies 17 Å from the nearest other, and the cell was strained to cancel its mean stress, except along the line. One dislocation takes the defect.", "method": "Plane-wave PAW DFT in our DFT code, at 0 K, with no vibrations or spin–orbit coupling. Every run has a cutoff of 330 eV (the middle of its fade, and below the program's default for many elements) and Gaussian smearing of 0.01 eV. r²SCAN relaxed the structures, at its own lattice. The values in HSE06 and a dielectric-dependent r²SCAN hybrid (18.4% exact exchange, which is 1/ε∞ in r²SCAN) are single points on those. Each supercell's energy follows our DFT code's search for lower electronic states, magnetic ones included. The reference is a perfect supercell of 672 atoms with the same length along the line. Forces are under 0.02 eV/Å, at the k-point (¼, ¼, ¼). Charged cells have Kumagai and Oba's correction, with r²SCAN's static permittivity (a mean of 9.9), and the two cells are aligned by the potential at the atoms farthest from the cores. A charge counts only where our own test finds its carriers bound to the defect, and not spread through the cell or along a core. A carrier that only a hybrid's own relaxation would trap is missed.", "search": "At the core the learned potential PET-MAD made 60 relaxations, from unlike sites and from random leaps. At each charge of the main search another learned potential relaxed 40 starts. DFT relaxed 15 structures: the lowest of those and some sites picked for their strain or bonding, and at other charges its own lowest and some with a bond opened. The perfect crystal was searched likewise, with 3 in DFT.", "known_errors": "This kind of calculation missed its small check against measurements. In Si, r²SCAN binds neutral O 44% and neutral B 90% more strongly than measured, and neutral Au 53% more weakly, though measurements average over sites. A weaker check of sites, mostly against images of nitride alloys, passed with 9 of 10: in eight cases in GaN, AlN and diamond (four from one experiment) r²SCAN puts the solute on the observed side of the core, as its size alone would, and in GaN it picks the dislocation that gathers more Al, but not the one that gathers more Mg. Binding energies in other hosts, and the charge levels, are unchecked. In 15 repeats, a cell with 1.8 times the atoms changed r²SCAN's binding by 0.025 eV (3%) on average, and by up to 0.08 eV (20%) for a charged dopant in GaAs. In 5, a longer line changed it by 0.016 eV (1%) on average. In 29 random cases, two searches from different seeds, one twice as wide and neither with exchanges of atoms, gave main values within 0.05 eV in 25. For a vacancy and an interstitial in SiC they differed by 0.6 and 0.7 eV (19 and 66%). In 6 cases the energy at some charge differed by over 0.1 eV, so the other charges and the levels are less sure. On 67 bindings in 14 semiconductors, r²SCAN in VASP differed by 0.024 eV (2%) on average, and at most by 0.18 eV (43%), for Cu in InP. That leaves out five in which VASP ended in another spin state, and those in which it gave no value. In 58 tests of r²SCAN, PBEsol and RPBE on small cells, these settings gave forces within 0.5% of those at 600 eV with the default cores.", "charge": {"at_the_core": 1, "in_the_perfect_crystal": 1}, "binding_energy_eV": {"r²SCAN": 2.25, "dielectric-dependent r²SCAN hybrid": 2.36}, "by_charge": {"+2": {"r²SCAN at the core": "changes the other dislocation's bonds, probably by passing carriers to it", "r²SCAN in the perfect crystal": "not calculated"}, "+1": {"r²SCAN at the core": "4 Ga at 2.39–2.47 Å, 0.0 μB", "r²SCAN in the perfect crystal": "4 Ga at 2.32–2.34 Å, 0.0 μB", "binding_eV": {"r²SCAN": 2.25}}, "0": {"r²SCAN at the core": "3 Ga + 1 N at 2.29–2.48 Å, 1.0 μB, but not stable while the clean core is neutral, so the core itself may hold these carriers", "r²SCAN in the perfect crystal": "leaves electrons in a band"}, "−1": {"r²SCAN at the core": "3 Ga + 1 N at 2.23–2.61 Å, 0.0 μB, but not stable while the clean core is neutral, so the core itself may hold these carriers", "r²SCAN in the perfect crystal": "leaves electrons in a band"}, "−3": {"r²SCAN at the core": "leaves electrons in a band", "r²SCAN in the perfect crystal": "not calculated"}}, "charge_levels": {"about": "Transitions between the charges that count, in eV above the perfect crystal's valence edge, so with no shallow, hydrogen-like ones. HSE06 has only the charges that r²SCAN makes stable, or nearly so, in or near its gap, at the core or in the crystal. The core's are given only within the window in which the clean core stays neutral, as judged by the clean array's bands and by opening a bond to trap two carriers, with like trials of one.", "r²SCAN": {"crystal's_gap": 2.37, "in_the_perfect_crystal": "none found", "window": [1.14, 1.99], "at_the_core": "none found", "binding_eV_with_the_Fermi_level_at_the_window's_ends": [2.25, 2.25]}, "HSE06": {"crystal's_gap": 3.21, "in_the_perfect_crystal": "none found", "window": [1.6, 2.8]}}, "by_place": {"about": "r²SCAN's binding at each unlike place that it relaxed, with the charge +1 there and in the perfect crystal.", "columns": ["x from the core's middle (Å)", "y", "the clean site's volume (% over the crystal's)", "nearest atoms", "binding (eV)"], "rows": [[0.1, 3.5, 18.4, "4 Ga at 2.39–2.47 Å", 2.25], [-0.6, 0.1, -3.5, "1 N at 1.88 Å", 1.77], [-1.7, 3.0, 10.4, "4 Ga at 2.35–2.43 Å", 1.45], [-11.8, 1.6, -0.3, "4 Ga at 2.32–2.34 Å", 0.04, "between the dislocations"], [0.1, -3.0, -8.0, "4 Ga at 2.26–2.30 Å", -1.35]]}, "structures_in_r²SCAN": {"about": "Of the main states. Atoms are given in Å from the guest, with z along the line, and at the core y normal to {1-100}. The crystal's nearest neighbours are 1.95 Å apart. A Löwdin charge depends on its basis, and suits only a comparison of the two places.", "clean_core": {"period_ang": 5.18, "in_5.18_ang_of_line": {"rings_of_3_4_5_or_7_atoms": {"4": 1, "5": 2, "7": 2}, "atoms_without_their_four_usual_neighbours": {"Ga bonded to 1 Ga and 3 N": 2, "N bonded to 3 Ga and 1 N": 2}}, "shortest_and_longest_bonds_ang": {"Ga–N": [1.87, 2.1], "Ga–Ga": [2.23, 2.23], "N–N": [1.57, 1.57]}, "least_and_greatest_bond_angle_deg": [81, 135]}, "at_the_core": {"ang_from_the_core's_middle": 3.5, "side": "away from the extra half-plane (stretched)", "clean_site's_Voronoi_volume_percent_over_the_crystal's": 18.4, "clean_site's_neighbours": {"Ga": 4}, "electron's_potential_energy_at_the_clean_site_over_the_far_atoms'_eV": -0.32, "nearest_atoms": "4 Ga at 2.39–2.47 Å", "ang_off_its_site": 0.19, "host_atoms_that_moved_over_0.3_bonds": 0, "Lowdin_charge_e": -0.02, "moment_added_to_the_cell_muB": 0.0, "charge_correction_eV": 0.05, "atoms": ["Se 0.00 0.00 0.00", "Ga 0.00 0.23 -2.38", "Ga 0.00 2.34 0.67", "Ga 2.27 -0.64 0.72", "Ga -2.26 -0.66 0.73", "Ga 0.00 0.26 3.19", "N -1.91 -0.53 2.63", "N 1.92 -0.51 2.63", "N -1.86 -0.53 -2.68", "N 1.87 -0.51 -2.68", "N 0.00 2.16 2.61", "N 0.00 2.15 -2.67", "N 2.51 -2.35 -0.07", "N -2.52 -2.37 -0.07", "N -1.70 3.05 -0.02", "N 1.71 3.05 -0.02"]}, "in_the_perfect_crystal": {"nearest_atoms": "4 Ga at 2.32–2.34 Å", "ang_off_its_site": 0.02, "host_atoms_that_moved_over_0.3_bonds": 0, "Lowdin_charge_e": 0.02, "moment_added_to_the_cell_muB": 0.0, "charge_correction_eV": 0.05, "atoms": ["Se 0.00 0.00 0.00", "Ga -1.89 1.09 0.79", "Ga 1.89 1.09 0.79", "Ga 0.00 -2.19 0.79", "Ga 0.00 0.00 -2.34", "Ga 0.00 0.00 3.23", "N 1.63 0.94 -2.64", "N 0.00 -1.89 -2.64", "N -1.64 0.94 -2.64", "N 3.27 0.01 0.03", "N -1.64 2.83 0.03", "N -3.27 0.01 0.03", "N 1.63 -2.83 0.03", "N 1.64 2.83 0.03", "N -1.63 -2.83 0.03", "N -1.64 0.94 2.68", "N 1.63 0.94 2.68", "N 0.00 -1.89 2.68"]}}, "run_times": ["r²SCAN relaxation of the host alone in the dipole's cell, with a search for lower electronic states, in our DFT code (680 atoms): 716 s on 32 vCPUs (AMD EPYC).", "a search of a defect's sites and shapes, with the learned potential PET-MAD, 2 runs (672 to 680 atoms): 348 to 368 s each on 16 vCPUs (AMD EPYC).", "r²SCAN relaxation of the defect in the dipole's cell, with a search for lower electronic states, in our DFT code, 15 runs (680 atoms): 42 to 211 s each on one H100.", "relaxations with a learned potential, and not DFT, 8 runs (672 to 680 atoms): 7 to 15 s each on one shared H100.", "r²SCAN relaxation of the host after the guest has left, in the dipole's cell, with a search for lower electronic states, in our DFT code, 3 runs (680 atoms): 42 to 74 s each on one H100.", "HSE06 single point of the defect in the dipole's cell, with a search for lower electronic states, in our DFT code, 3 runs (680 atoms): 100 to 103 s each on one H100.", "HSE06 single point of the host alone in the dipole's cell, with a search for lower electronic states, in our DFT code (680 atoms): 82 s on one H200.", "r²SCAN relaxation of carriers that the clean core traps, in the dipole's cell, with a search for lower electronic states, in our DFT code, 8 runs (680 atoms): 849 to 7,930 s each on 32 vCPUs (AMD EPYC, Intel Xeon).", "HSE06 single point of carriers that the clean core traps, in the dipole's cell, with a search for lower electronic states, in our DFT code (680 atoms): 81 s on one H200.", "HSE06 single point of carriers that the clean core traps, in the dipole's cell, with a search for lower electronic states, in our DFT code, which lacked memory, which ended unfinished, 2 runs: 1,115 to 1,373 s each on 60 vCPUs (Intel Xeon).", "HSE06 single point of carriers that the clean core traps, in the dipole's cell, with a search for lower electronic states, in our DFT code (680 atoms): 106 s on one H100.", "HSE06 single point of carriers that the clean core traps, in the dipole's cell, with a search for lower electronic states, in our DFT code (680 atoms): 3,462 s on 32 vCPUs (Intel Xeon).", "dielectric-dependent r²SCAN hybrid single point of the defect in the dipole's cell, with a search for lower electronic states, in our DFT code (680 atoms): 122 s on one H100.", "dielectric-dependent r²SCAN hybrid single point of the host alone in the dipole's cell, with a search for lower electronic states, in our DFT code (680 atoms): 101 s on one H200.", "r²SCAN relaxation of the host alone in the perfect supercell, with a search for lower electronic states, in our DFT code (672 atoms): 531 s on 32 vCPUs (AMD EPYC).", "r²SCAN relaxation of the defect in the perfect supercell, with a search for lower electronic states, in our DFT code, 3 runs (672 atoms): 41 to 47 s each on one H100.", "HSE06 single point of the defect in the perfect supercell, with a search for lower electronic states, in our DFT code (672 atoms): 97 s on one H100.", "HSE06 single point of the host alone in the perfect supercell, with a search for lower electronic states, in our DFT code (672 atoms): 81 s on one H100.", "dielectric-dependent r²SCAN hybrid single point of the defect in the perfect supercell, with a search for lower electronic states, in our DFT code (672 atoms): 125 s on one H100.", "dielectric-dependent r²SCAN hybrid single point of the host alone in the perfect supercell, with a search for lower electronic states, in our DFT code (672 atoms): 99 s on one H200."]}